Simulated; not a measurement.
{"material": "amorphous Si₀.₈Sr₀.₂O₁.₃₁N₀.₃₃ on GaN", "family": "amorphous insulators on GaN and silicon carbide", "design": {"channel": "GaN", "host": "Si", "guest": "Sr", "share": 0.2, "nitrogen": 0.2}, "what": "one cell of amorphous Si₀.₈Sr₀.₂O₁.₃₁N₀.₃₃", "formula": "Sr9N14O58Si35", "method": "Quenched from the melt with the learned potential PET-MAD, which also gave the vibrations, and relaxed with its cell in r²SCAN (our DFT code). The gap with vibrations is from one snapshot, so its difference from the gap at rest is noisy. A gap is at Γ. It passes over one filled level for every 20 anions, and up to as many empty ones that are spread over fewer than ten atoms. The optical permittivity is from r²SCAN in VASP.", "check_against_measurements": {"summary": "Barriers for holes were compared with 18 photoemission values from three groups, mostly of simple oxides on GaN. A change of insulator within one group's values was 0.63 eV off, against 1.03 eV for predicting no change, but among the metal oxides alone it was hardly better than predicting no change. Barriers for electrons failed the same check (1.6 eV off, no better than no change), and oxynitrides, the interface's own dipole and the other properties are unchecked.", "properties": {"barrier for holes": {"bar": "missed, with an error in a change of 0.63 eV, where 0.5 was allowed and predicting no change gives 1.03", "least_change_taken_as_resolved": "0.65 eV"}}, "failed": {"barrier for electrons": "an error in a change of 1.63 eV, against a bar of 0.50 and 1.60 for predicting no change"}}, "known_limit": "Against 12 measured cases on GaN and SiC, ten of this method's conduction edges were within about 0.8 eV, as often high as low. MgO's was about 3 eV too low, and that of an oxide of Al and Ti 1.5 eV too high. So a change in the barrier for electrons between insulators was no better than predicting none.", "caveats": ["By our own rule, a cell is partly crystallised if its cations' strongest Bragg peak is over half a perfect crystal's. Glassy ones have 0.15 to 0.4 of it, and some lie between.", "The hybrid's gaps of these glasses can miss those of real films by about 2 eV either way. Silica's is 9.9 eV against a measured 8.9 (Afanas'ev and Stesmans, 2000), and MgO's barriers on GaN are 2.3 eV for holes and 0.1 for electrons, against a measured 1.2 and 2.8 (Supardan and colleagues, 2019)."], "quench_ps": 13.8, "partly_crystallised": false, "density_g_cm3": 2.986, "optical_permittivity_zz": 2.661, "gap_ev": {"r2scan": 4.151, "hse06": 5.083, "dielectric_dependent_pbe0": 6.956, "dielectric_dependent_pbe0_with_vibrations": 6.655}, "cations": {"Si": {"anions_around": 4.029, "median_bond_angstrom": 1.645}, "Sr": {"anions_around": 6.667, "median_bond_angstrom": 2.647}}, "largest_force_left_ev_angstrom": 0.044, "structure_from_learned_potential": {"lattice_angstrom": [[11.711, 0.0, 0.0], [0.0, 11.711, 0.0], [0.0, 0.0, 11.711]], "sites_fractional": [["N", 0.6466, 0.422, 0.2979], ["O", 0.2856, 0.964, 0.5306], ["O", 0.2843, 0.3192, 0.1538], ["O", 0.4387, 0.3545, 0.3301], ["Si", 0.558, 0.0637, 0.729], ["Si", 0.0308, 0.1349, 0.4721], ["Si", 0.7117, 0.8742, 0.4178], ["Si", 0.6287, 0.3901, 0.15], ["O", 0.5985, 0.0455, 0.1549], ["O", 0.0169, 0.6785, 0.9289], ["O", 0.1544, 0.8976, 0.1138], ["Si", 0.5043, 0.1425, 0.1301], ["Sr", 0.8982, 0.7774, 0.6111], ["O", 0.6909, 0.5322, 0.6218], ["Si", 0.1343, 0.0564, 0.8399], ["Si", 0.6944, 0.7647, 0.9705], ["Si", 0.4282, 0.6679, 0.4199], ["O", 0.0064, 0.4679, 0.15], ["O", 0.5145, 0.6114, 0.5131], ["Si", 0.375, 0.0457, 0.9123], ["O", 0.0955, 0.5074, 0.3431], ["Si", 0.7311, 0.9621, 0.7778], ["O", 0.6799, 0.0915, 0.8093], ["Si", 0.55, 0.4308, 0.8149], ["O", 0.8393, 0.8193, 0.3742], ["O", 0.7157, 0.8657, 0.8749], ["Si", 0.5644, 0.3401, 0.3881], ["O", 0.609, 0.2063, 0.3873], ["O", 0.1134, 0.6066, 0.5314], ["O", 0.8699, 0.4048, 0.6798], ["N", 0.2243, 0.7378, 0.9474], ["O", 0.9346, 0.6517, 0.26], ["O", 0.851, 0.9647, 0.7176], ["Si", 0.247, 0.281, 0.4957], ["O", 0.5021, 0.644, 0.3018], ["O", 0.1359, 0.8162, 0.6118], ["N", 0.435, 0.0595, 0.7887], ["O", 0.8729, 0.6121, 0.4726], ["O", 0.6334, 0.874, 0.3014], ["Si", 0.3682, 0.7669, 0.9256], ["Si", 0.672, 0.9259, 0.1773], ["Si", 0.8395, 0.6766, 0.3594], ["O", 0.4795, 0.021, 0.4367], ["Sr", 0.6097, 0.7336, 0.7073], ["N", 0.4197, 0.74, 0.7987], ["O", 0.5599, 0.2711, 0.1294], ["O", 0.9675, 0.1309, 0.0792], ["N", 0.6219, 0.6564, 0.9205], ["Si", 0.6111, 0.5686, 0.2629], ["O", 0.1311, 0.2165, 0.5344], ["Si", 0.5584, 0.5074, 0.5892], ["Si", 0.4874, 0.2714, 0.6211], ["Sr", 0.8496, 0.1402, 0.25], ["O", 0.0357, 0.1223, 0.336], ["O", 0.7219, 0.6422, 0.2942], ["O", 0.4087, 0.1506, 0.2305], ["O", 0.3048, 0.6454, 0.6307], ["O", 0.2438, 0.1137, 0.9074], ["Si", 0.3491, 0.2749, 0.2627], ["Si", 0.5913, 0.0924, 0.471], ["O", 0.3545, 0.2551, 0.5801], ["Sr", 0.8434, 0.1926, 0.7032], ["O", 0.7075, 0.0153, 0.4495], ["Si", 0.1511, 0.6282, 0.8853], ["O", 0.3066, 0.9333, 0.308], ["O", 0.8041, 0.9579, 0.1748], ["N", 0.5798, 0.5259, 0.1259], ["O", 0.2202, 0.4171, 0.4965], ["Si", 0.8895, 0.6301, 0.9013], ["O", 0.0261, 0.1443, 0.8507], ["N", 0.3418, 0.9113, 0.9668], ["O", 0.7409, 0.3672, 0.071], ["Si", 0.7894, 0.3866, 0.9407], ["Si", 0.165, 0.9527, 0.5935], ["O", 0.1101, 0.6461, 0.7491], ["O", 0.8531, 0.2616, 0.9162], ["Si", 0.3736, 0.6146, 0.7507], ["O", 0.4359, 0.1257, 0.0123], ["N", 0.8953, 0.4871, 0.9482], ["O", 0.8247, 0.717, 0.9966], ["O", 0.263, 0.2339, 0.3658], ["Si", 0.7836, 0.5016, 0.725], ["Si", 0.5307, 0.5889, 0.0023], ["Sr", 0.287, 0.3554, 0.9555], ["Si", 0.3733, 0.9305, 0.4255], ["Si", 0.0483, 0.5743, 0.2297], ["Si", 0.1719, 0.6816, 0.6327], ["O", 0.1032, 0.9389, 0.9048], ["O", 0.0555, 0.0049, 0.5248], ["N", 0.5461, 0.3753, 0.5307], ["Sr", 0.9619, 0.818, 0.1225], ["Si", 0.1973, 0.5424, 0.4348], ["O", 0.6186, 0.9403, 0.6922], ["N", 0.8335, 0.6306, 0.7688], ["Si", 0.0196, 0.4493, 0.0143], ["N", 0.301, 0.6191, 0.3865], ["N", 0.6973, 0.4232, 0.8304], ["O", 0.1667, 0.025, 0.7112], ["O", 0.6925, 0.7986, 0.527], ["O", 0.4878, 0.4631, 0.9368], ["Si", 0.973, 0.2055, 0.968], ["Sr", 0.9624, 0.4265, 0.5045], ["O", 0.133, 0.5077, 0.9615], ["O", 0.6416, 0.8291, 0.0826], ["O", 0.4231, 0.6781, 0.0297], ["Sr", 0.3038, 0.7495, 0.2018], ["O", 0.1287, 0.6629, 0.1716], ["O", 0.0557, 0.3163, 0.99], ["Si", 0.1971, 0.8744, 0.9861], ["Sr", 0.1887, 0.076, 0.2096], ["O", 0.4281, 0.8038, 0.4479], ["O", 0.2818, 0.551, 0.8346], ["O", 0.9149, 0.1991, 0.508], ["O", 0.4999, 0.3106, 0.7569], ["N", 0.4905, 0.5249, 0.7173], ["N", 0.5697, 0.1499, 0.6067]]}, "structure_after_r2scan": {"lattice_angstrom": [[11.946, 0.283, -0.202], [0.283, 11.425, -0.02], [-0.202, -0.02, 11.81]], "sites_fractional": [["N", 0.6444, 0.4128, 0.2995], ["O", 0.286, 0.9717, 0.5227], ["O", 0.2822, 0.3279, 0.1525], ["O", 0.4377, 0.3631, 0.3276], ["Si", 0.5582, 0.0629, 0.735], ["Si", 0.0327, 0.1463, 0.4609], ["Si", 0.7077, 0.8668, 0.4287], ["Si", 0.6319, 0.3851, 0.1506], ["O", 0.5936, 0.0408, 0.1512], ["O", 0.0168, 0.6728, 0.9211], ["O", 0.1477, 0.9069, 0.0998], ["Si", 0.5007, 0.1442, 0.129], ["Sr", 0.8944, 0.766, 0.6184], ["O", 0.6855, 0.5267, 0.6263], ["Si", 0.1398, 0.0625, 0.8258], ["Si", 0.7006, 0.7643, 0.9788], ["Si", 0.4235, 0.6655, 0.4159], ["O", 0.0221, 0.4708, 0.1454], ["O", 0.5081, 0.6118, 0.5153], ["Si", 0.3734, 0.0442, 0.9123], ["O", 0.095, 0.5123, 0.344], ["Si", 0.7331, 0.9611, 0.7885], ["O", 0.6795, 0.0967, 0.8101], ["Si", 0.5552, 0.4276, 0.8165], ["O", 0.8346, 0.8125, 0.3894], ["O", 0.7191, 0.8745, 0.8934], ["Si", 0.5609, 0.3376, 0.3886], ["O", 0.6009, 0.1989, 0.3906], ["O", 0.1142, 0.6242, 0.5254], ["O", 0.869, 0.3967, 0.6841], ["N", 0.2232, 0.7322, 0.9487], ["O", 0.9217, 0.6458, 0.2591], ["O", 0.8492, 0.9565, 0.7287], ["Si", 0.2488, 0.2871, 0.4925], ["O", 0.4981, 0.6371, 0.3026], ["O", 0.1453, 0.8283, 0.6164], ["N", 0.4411, 0.0554, 0.797], ["O", 0.8771, 0.5994, 0.4751], ["O", 0.6352, 0.8759, 0.3079], ["Si", 0.3641, 0.7625, 0.9278], ["Si", 0.6756, 0.9259, 0.1876], ["Si", 0.8374, 0.6683, 0.3642], ["O", 0.4739, 0.0213, 0.4324], ["Sr", 0.6004, 0.7319, 0.7133], ["N", 0.4126, 0.7361, 0.8025], ["O", 0.5588, 0.2716, 0.1228], ["O", 0.9762, 0.109, 0.0653], ["N", 0.6236, 0.6615, 0.926], ["Si", 0.611, 0.5653, 0.2667], ["O", 0.1328, 0.2276, 0.5219], ["Si", 0.5556, 0.5054, 0.5915], ["Si", 0.4846, 0.2716, 0.6214], ["Sr", 0.8557, 0.1565, 0.2241], ["O", 0.0332, 0.1421, 0.3251], ["O", 0.7166, 0.6369, 0.3074], ["O", 0.4127, 0.1561, 0.23], ["O", 0.3026, 0.6403, 0.6315], ["O", 0.244, 0.1184, 0.8986], ["Si", 0.3491, 0.2827, 0.2622], ["Si", 0.5833, 0.0868, 0.4754], ["O", 0.3525, 0.2588, 0.5827], ["Sr", 0.8419, 0.1843, 0.6943], ["O", 0.7001, 0.0072, 0.4685], ["Si", 0.1506, 0.6238, 0.881], ["O", 0.3005, 0.942, 0.3003], ["O", 0.8023, 0.9648, 0.1899], ["N", 0.5886, 0.5273, 0.1273], ["O", 0.2214, 0.4269, 0.5012], ["Si", 0.8907, 0.6253, 0.9017], ["O", 0.0276, 0.1484, 0.8394], ["N", 0.3361, 0.9103, 0.9659], ["O", 0.7443, 0.356, 0.0748], ["Si", 0.7924, 0.3816, 0.9458], ["Si", 0.1699, 0.963, 0.5844], ["O", 0.1113, 0.6494, 0.7437], ["O", 0.8552, 0.2528, 0.9184], ["Si", 0.3713, 0.6095, 0.7522], ["O", 0.4256, 0.1302, 0.014], ["N", 0.8973, 0.4798, 0.9517], ["O", 0.8311, 0.7124, 0.9994], ["O", 0.2685, 0.2423, 0.3636], ["Si", 0.7809, 0.4952, 0.7285], ["Si", 0.5378, 0.5916, 0.0041], ["Sr", 0.3026, 0.3522, 0.9543], ["Si", 0.3686, 0.9364, 0.4181], ["Si", 0.0428, 0.5795, 0.2313], ["Si", 0.174, 0.6886, 0.6325], ["O", 0.1121, 0.9387, 0.8801], ["O", 0.0616, 0.0124, 0.5091], ["N", 0.5424, 0.372, 0.531], ["Sr", 0.9608, 0.8307, 0.1206], ["Si", 0.1955, 0.5519, 0.4329], ["O", 0.6228, 0.9354, 0.7026], ["N", 0.8281, 0.6264, 0.7718], ["Si", 0.0266, 0.4431, 0.0122], ["N", 0.2977, 0.621, 0.3815], ["N", 0.7, 0.42, 0.834], ["O", 0.1709, 0.0448, 0.6967], ["O", 0.6879, 0.786, 0.5332], ["O", 0.4978, 0.4639, 0.9372], ["Si", 0.9781, 0.1958, 0.9619], ["Sr", 0.9804, 0.4241, 0.525], ["O", 0.1335, 0.4954, 0.9498], ["O", 0.657, 0.8216, 0.0964], ["O", 0.4266, 0.6781, 0.0324], ["Sr", 0.2924, 0.7501, 0.197], ["O", 0.1115, 0.6798, 0.1816], ["O", 0.0575, 0.3032, 0.9986], ["Si", 0.1942, 0.8766, 0.9778], ["Sr", 0.1827, 0.0902, 0.1979], ["O", 0.4227, 0.8049, 0.4406], ["O", 0.283, 0.5439, 0.8322], ["O", 0.9203, 0.2093, 0.5065], ["O", 0.504, 0.3073, 0.7577], ["N", 0.4919, 0.5236, 0.7184], ["N", 0.5609, 0.1429, 0.6091]]}, "run_times": ["r²SCAN and HSE06 on the channel's crystal in our DFT code (4 atoms): 11 s on 16 vCPUs (Intel Xeon).", "melt, quench and vibrations of the glass with PET-MAD, 6 runs (116 atoms): 1,119 to 1,646 s each on 4 vCPUs (AMD EPYC, Intel Xeon).", "r²SCAN relaxation of the glass in our DFT code, 6 runs (116 atoms): 174 to 798 s each on 16 vCPUs (Intel Xeon).", "levels of the glass in our DFT code, once with HSE06 and twice with dielectric-dependent PBE0, 6 runs (116 atoms): 270 to 473 s each on 16 vCPUs (AMD EPYC, Intel Xeon).", "melt and quench of the insulator on the channel with PET-MAD, 10 runs (295 atoms): 557 to 1,597 s each on 16 vCPUs (AMD EPYC, Intel Xeon).", "r²SCAN relaxation of the stack in our DFT code, 10 runs (385 atoms): 408 to 1,336 s each on 16 vCPUs (Intel Xeon)."]}